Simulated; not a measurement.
{"formula": "EuCuSb", "space_group": "P6_3/mmc", "property": "magnetic ordering temperature, exchange couplings and magnons", "method": {"name": "r²SCAN+U (U = 5.4 eV on Eu) linear response, with a classical Monte Carlo", "program": "The DFT code and UppASD 6.0.2"}, "notes": ["These values belong to the calculated collinear order, which may well not be the real one, and another order would have others.", "The spins are turned slightly, with all the electrons free to relax, and the energy is mapped on E = −Σ J e·e over pairs of unit vectors, so a positive J favours parallel spins.", "The model leaves out anisotropy, which can hold a collinear order against a small gain.", "The Curie–Weiss temperature is much rougher than an ordering temperature, and can have the wrong sign where couplings compete.", "A coupling's neighbours are the number of such pairs that an atom of its first site has, on average.", "The values leave out spin–orbit coupling.", "The remaining notes are on the crystal's structure and ground state.", "r²SCAN puts Eu's filled 4f levels too high, which narrows the gap of a compound of divalent Eu or closes it, and its volume can be 5% too small.", "r²SCAN can choose the wrong magnetic order in a metal."], "caution": "Some of these results are doubtful; see the notes after them.", "structure": {"cell": {"a": 4.464, "c": 8.569}, "sites": [["Eu", "2a", 0, 0, 0], ["Cu", "2c", "1/3", "2/3", 0.25], ["Sb", "2d", "1/3", "2/3", 0.75]], "relaxed_in": "r²SCAN", "starting_structure": "a calculated one from the Materials Project"}, "values": {"curie_temperature_K": null, "mean_field_temperature_K": null, "curie_weiss_temperature_K": -11, "model_keeps_the_order": false, "magnon_bandwidth_meV": null, "mean_spins_with_what_they_induce_μB": {"Eu": 7.01}, "chief_couplings": [{"pair": "Eu–Eu", "distance_Å": 4.28, "neighbours": 2, "J_meV": -0.08}, {"pair": "Eu–Eu", "distance_Å": 4.46, "neighbours": 6, "J_meV": 0.11}, {"pair": "Eu–Eu", "distance_Å": 6.19, "neighbours": 12, "J_meV": -0.28}, {"pair": "Eu–Eu", "distance_Å": 7.73, "neighbours": 6, "J_meV": -0.13}, {"pair": "Eu–Eu", "distance_Å": 8.84, "neighbours": 12, "J_meV": 0.1}, {"pair": "Eu–Eu", "distance_Å": 11.54, "neighbours": 6, "J_meV": -0.07}, {"pair": "Eu–Eu", "distance_Å": 11.54, "neighbours": 6, "J_meV": 0.0}]}, "measured": ["The measured magnetic order of its Eu atoms is antiferromagnetic, with up-up-down-down and helical phases coexisting, at 3 K, by neutron diffraction, on a single crystal (Takahashi et al., arXiv:2010.06841, 2020).", "The measured Néel temperature of its Eu atoms is 8.5 K, from magnetic susceptibility and resistivity, on a single crystal (Takahashi et al., arXiv:2010.06841, 2020).", "The measured Weiss temperature is 4 K, along c, from the magnetic susceptibility, on a single crystal (Takahashi et al., arXiv:2010.06841, 2020).", "A real order can be non-collinear, or repeat over a longer distance than any of the few arrangements that are calculated.", "A measured Weiss temperature is the intercept of a fit, and depends on the range that is fitted and on the crystal field as well as on the exchange."], "ground_state": {"method": "r²SCAN", "program": "dft", "energy_above_hull_meV_per_atom": 0, "magnetic_order": "ferromagnetic"}, "notes_on_the_results": {"notes": ["Europium's couplings are weak, so they can be sensitive to the PAW data, to the U, and to the orbitals on which that acts, which here are orthogonalised pseudo-atomic ones.", "In this calculation it is a metal.", "All of one atom's couplings add up to: Eu −2.91 meV. The model fades them out between 12 and 24 Å, and each sum is of the faded ones, though the chief couplings are given whole.", "Cooled in UppASD, the model ends in a spiral with a period of about 7.8 Å, 2.6 meV per spin below this order. In that state the Eu–Eu pairs at 6.19 Å that are parallel in this order have a mean cosine of −0.54, and the Eu–Eu pairs at 8.84 Å that are parallel in this order have a mean cosine of +0.06.", "In a classical Monte Carlo (UppASD) the cooled state orders at 5.2 K, against 9.0 K in mean field. Since that state isn't the collinear order that was calculated, neither of its temperatures is given as a value. Couplings from small turns may not hold so far from the calculated order, so they suggest only that turning some spins would lower it.", "The response is on a k-mesh of 726 points, with a smearing of 0.1 eV.", "A metal's distant couplings converge slowly. In our test on 142 metals of up to 16 atoms, by the force theorem, a k-mesh 1.5 times as fine, with the couplings faded out by 36 Å, changed the mean-field temperature by a median 1%. It changed those stiffnesses and magnon speeds that we would give as values by a median 3%, and one in ten by over 14%, and it reversed the order's stability against small turns in 9 of the metals."]}, "run_times": {"this_property": ["r²SCAN+U single point (6 atoms, 144 k-points, spin-polarised, light settings): 11 s on 4 vCPUs (AMD EPYC).", "r²SCAN+U single point with exchange couplings (6 atoms, 726 k-points, spin-polarised): 7.5 min on 16 vCPUs (Intel Xeon).", "UppASD, classical Heisenberg Monte Carlo temperature scan with the model's ground state (2 spins and 778 couplings per cell, supercells of some thousands of spins): 7.0 min on 2 vCPUs (Intel Xeon).", "Together these used 2.3 vCPU-hours."]}}